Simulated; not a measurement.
{"formula": "Cs2Ca2NpS6", "space_group": "C2/m", "property": "Mössbauer parameters", "of": {"nucleus": "237Np"}, "method": {"name": "r²SCAN+rVV10", "program": "dft", "known_error": "In our tests its isomer shifts missed 6 measured ones by 6 mm/s on average, of a range of 92."}, "notes": ["The parameters are for atoms at rest. They are calculated with harder PAW data than usual. Velocities are for the γ ray of 59.54 keV. The coupling is eQVzz, for the ground level's tabulated quadrupole moment Q of +3886 mb (Stone, IAEA, INDC(NDS)-0833, 2021).", "The isomer shift is against NpAl₂, from the density at the nucleus by a straight line that is fitted to the measured shifts of 6 sites. So few sites, of which only one is in a metal, make the known error itself unsure. The one of Np(VI) was missed by 16 mm/s when it was left out of the fit. We haven't compared this nucleus's calculated couplings with measured ones.", "Spin–orbit coupling is left out, which can move the gradients at and beside Np. In our tests it moved some heavy elements' by next to nothing, and Bi's in Bi₂Se₃ by over half.", "The gradients are those of the magnetic state, whose order, uneven filling of the orbitals or slight distortion can give a site a gradient or an asymmetry that the structure's symmetry forbids.", "The remaining notes are on the crystal's structure and ground state.", "A partly filled 5f shell has several states in r²SCAN, and a calculation can end in one that is up to 0.1 eV per atom above the lowest, with another gap and another ranking of the magnetic orders.", "The ground state's moments on neptunium are the spins alone, without the orbital moments that spin–orbit coupling brings. The real moments on neptunium, and their order, may be quite different, or they may vanish.", "r²SCAN puts the filled 5f levels of neptunium too high and the empty ones too low, so the real gap may be much wider than r²SCAN's.", "r²SCAN+rVV10 can choose the wrong magnetic order, or give one to a crystal that really has none."], "values": {"sites": {"Np": {"isomer_shift_mm_per_s": -35, "quadrupole_coupling_mm_per_s": null}}}, "structure": {"cell": {"a": 6.978, "b": 11.98, "c": 8.471, "beta": 107.06}, "sites": [["Cs", "4g", 0, 0.1743, 0], ["Ca", "4h", 0, 0.3338, 0.5], ["Np", "2c", 0, 0, 0.5], ["S", "4i", 0.2387, 0, 0.3215], ["S", "8j", 0.2157, 0.1519, 0.6797]], "relaxed_in": "r²SCAN+rVV10", "starting_structure": "a calculated one from the Alexandria database"}, "ground_state": {"method": "r²SCAN+rVV10", "program": "dft", "energy_above_hull_meV_per_atom": 90, "magnetic_order": "antiferromagnetic"}, "notes_on_the_results": {"notes": ["At Np the calculation gives a quadrupole coupling eQVzz of +10.36 mm/s, from Vzz = +5.30 at 54° to its shortest bond (to S) and η = 0.11, with Vzz in 10²¹ V/m².", "No quadrupole coupling is given as a value, since the f shell may be partly filled, and this calculation can't be relied on for which of its orbitals are filled.", "No hyperfine field is given, since at Np it usually comes mostly from the 5f electrons' orbital moment, which needs spin–orbit coupling."]}, "run_times": {"this_property": ["r²SCAN+rVV10 single point with electric field gradients (22 atoms, 64 k-points, spin-polarised, 800 eV cutoff): 4.6 min on 16 vCPUs (Intel Xeon)."]}}